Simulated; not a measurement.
{"fragment": "SiH2I", "formula": "SiH2I", "covered_by": "Me-amd*, 5 in the cell, or 3.2 a nm²", "abbreviations": {"Me-amd": "N,N'-dimethylacetamidinate, C4H9N2"}, "face": "CoSi(100)", "about": "Part of a network of reactions for the thermal atomic layer deposition of CoSi on itself. The slab was cut from the crystal at rev-vdW-DF2's lattice (a = 4.419 Å), and is 7.5 Å thick, with its lowest 50% of atoms held and Co and Si outermost. In rev-vdW-DF2 it had the lowest surface energy, by only 1 to 3%, of 29 endings of 6 low-index faces that aren't polar, each in its smallest cell, at chemical potentials midway between those of the film's equilibria with its two neighbouring solids. In rev-vdW-DF2's tests of this slab with Cl, CO and an adatom, a finer k-mesh than the energies' moved an energy of adsorption by up to 0.008 eV (0.5%), a wider cell (where the site was the same) by 0.005 eV (0.3%), and more held layers by 0.01 eV (0.7%), where the percentages are of those energies' mean size. The clean slab has no moment in rev-vdW-DF2, but r²SCAN+rVV10 has a magnetic state that is 20 meV an atom lower, which isn't used.", "method": "Plane-wave PAW DFT in our DFT code. rev-vdW-DF2 made the structures and vibrations, from starts that learned potentials proposed, and r²SCAN+rVV10, optB88-vdW and RPBE are single points on those structures. optB88-vdW is close kin to rev-vdW-DF2, so their agreement shows little. RPBE has no dispersion, so it binds large fragments too weakly, to the slab and to each other. A star marks what is adsorbed. Energies are electronic, with no zero-point energy unless they say so. PET-MAD ran with D3 dispersion. The slab is Co64Si64, with its lowest 64 atoms held, in a cell of 1.56 nm² by 25 Å, with a dipole correction. Its k-mesh is 2×2 shifted for structures and 2×2 shifted for energies, which are extrapolated from a Gaussian smearing of 0.2 eV. Each energy had a search for lower electronic states. rev-vdW-DF2's also tested for a magnet, and the other methods have spin only where it found one. In a bond or a structure the slab's atoms are marked (s) and the layer's (l), and z is from the slab's highest atom under the layer alone. Atoms count as bonded within 1.22 times the sum of their covalent radii plus 0.1 Å, and hollows of different stacking aren't told apart. Wavenumbers are with the slab held still, so by the reduced mass the stretch of a bond to one of its atoms is too low, by up to about half where that atom is much the lighter. The layer is held still too, so the stretch of a heavy atom's bond to one of its light atoms can be several times too low. The layer's copies are spectators, and whatever the equation names is added to them. Every structure has that same count, which stay whole on the slab but are arranged anew, and its energy is taken against the layer alone, as its own search arranged it, which needn't be the lowest way. What is added can squeeze the spectators into the rest of a small cell, which can cost more than on a wide face at this coverage. Only a metal atom that is added, bare or in a complex, may bond to spectators, and not if one of its ligands is their like. Any other bond to one counts as another species, and so as another step. Whether such a layer would form, or last at a process's temperature, isn't tested here.", "the_layer_alone_in_rev-vdW-DF2": {"copies_by_their_bonds": {"N to 1 Co; N to 1 Si": 5}}, "known_errors": ["Against 9 binding energies of H, O and small molecules on Ru, Rh and Ir, derived from measurements, the mean absolute error was 0.33 eV (29% of the mean size) in rev-vdW-DF2, 0.49 (43%) in r²SCAN+rVV10, 0.33 (29%) in optB88-vdW and 0.29 (25%) in RPBE. In rev-vdW-DF2, all of them were too strong. RPBE's error is mostly that of NH₃ and two alkanes, which it binds too weakly or not at all. In rev-vdW-DF2, 7 differences between them of over 0.2 eV (0.61 on average) were 25% off, and 100% had the right sign. So rev-vdW-DF2 missed our pass mark (0.2 eV and 25%, with differences under 50% off and 85% right in sign). Trends between faces are barely tested. No measured case had a halogen, a precursor or a large ligand, or was on Mo or a compound.", "That check is of clean faces. Among spectators only two values were checked, water's binding among O on Ru and CO's barrier to burning among O on Rh (with 0.44 of a layer, against the measured 0.5), and the mean absolute error was 0.18 eV (20% of the mean size) in rev-vdW-DF2, 0.33 (37%) in r²SCAN+rVV10, 0.18 (21%) in optB88-vdW and 0.27 (30%) in RPBE. These are too few for a pass.", "A lower arrangement may exist. A fragment that is no step's reactant has seldom had such a start.", "Of 161 random states and tops on covered faces, a search twice as long from another seed found one lower by over 0.1 eV for 29 (18%), by 1.12 eV at most, and only a higher one for 25. It found one for 1 of the 2 that had none.", "In 14 random cases with no spin in the narrower cells, VASP's r²SCAN+rVV10 gave the saddles' heights over their two ends within 0.008 eV of this program's on average (1.0% of their mean size), and 0.04 eV at worst."], "search": "The learned potential PET-MAD relaxed 72 starts, and then 48 changes to the lowest. Some were set aside, as it broke up (7 starts); it bonded to a spectator (2 starts). Another learned potential relaxed the lowest again. DFT relaxed 4 of the proposed structures.", "reaction": "SiH4(g) + HI(g) → SiH2I* + 1.5 H2(g)", "its_energy_eV": {"covered": {"rev-vdW-DF2": -1.53, "r²SCAN+rVV10": -1.72, "optB88-vdW": -1.6, "RPBE": -0.11, "range": "1.61 eV, 130% of their mean size (0.19 eV without RPBE)", "signs": "agree"}, "clean": {"rev-vdW-DF2": -2.73, "r²SCAN+rVV10": -3.03, "optB88-vdW": -2.54, "RPBE": -1.78}}, "rise_from_the_clean_face_eV": {"rev-vdW-DF2": 1.2, "r²SCAN+rVV10": 1.31, "optB88-vdW": 0.93, "RPBE": 1.67, "range": "0.74 eV, 58% of their mean size (0.38 eV without RPBE)", "signs": "agree"}, "in_rev-vdW-DF2": {"bonded": "Si to 1 Co", "bonded_on_the_clean_face": "Si to 2 Co and 2 Si; H to 1 Co; I to 1 Co and 1 Si", "bonds_to_the_slab_Å": {"Si1–Co(s)": [2.24]}, "own_bonds_Å": {"Si1–H2": 1.5, "Si1–H3": 1.51, "Si1–I4": 2.71}, "bader_charge_e": -0.32, "bader_charges_e": {"Si1": 1.55, "H2": -0.66, "H3": -0.66, "I4": -0.54}, "work_function_eV": {"the_layer_alone": 2.56, "with_it": 3.42}, "wavenumbers_cm-1": "47 55 68 149 228 300 552 713 749 932 1995 2083", "to_the_nearest_spectators_Å": ["Si1–H(l) 2.65", "Si1–H(l) 2.77", "I4–H(l) 2.85"], "structure_Å": "Si1 0.00 0.00 2.07; H2 -0.08 -1.44 2.48; H3 -1.28 0.61 2.61; I4 1.14 0.50 4.48; Co(s) 0.42 0.40 -0.09; H(l) 0.79 2.52 1.86; H(l) -2.58 -0.97 2.33; H(l) 2.90 2.27 3.11"}, "notes": ["Some of the clean face's values are from a cell of another width."], "run_times": ["a search for a fragment's layers with the learned potential PET-MAD (248 atoms): 10,028 s on 16 vCPUs (AMD EPYC).", "anneals by molecular dynamics, and relaxations with a learned potential, and not DFT (203 atoms): 44 s on one shared H100.", "relaxations with a learned potential, and not DFT, 2 runs (203 to 207 atoms): 2 s each on one shared H100.", "rev-vdW-DF2 relaxation of a slab in our DFT code, 8 runs (203 to 207 atoms): 341 to 829 s each on 16 vCPUs (AMD EPYC, Intel Xeon).", "rev-vdW-DF2 single point on a slab in our DFT code, with a search for lower electronic states, 4 runs (203 to 207 atoms): 195 to 2,764 s each on 16 vCPUs (AMD EPYC, Intel Xeon).", "a search for a fragment's poses with the learned potential PET-MAD (132 atoms): 413 s on 16 vCPUs (Intel Xeon).", "a search for a fragment's poses among spectators with the learned potential PET-MAD (207 atoms): 1,454 s on 16 vCPUs (AMD EPYC).", "r²SCAN+rVV10 single point on a slab in our DFT code, with a search for lower electronic states, 2 runs (203 to 207 atoms): 494 to 509 s each on 16 vCPUs (Intel Xeon).", "optB88-vdW single point on a slab in our DFT code, with a search for lower electronic states, 2 runs (203 to 207 atoms): 55 to 176 s each on 16 vCPUs (AMD EPYC, Intel Xeon).", "RPBE single point on a slab in our DFT code, with a search for lower electronic states, 2 runs (203 to 207 atoms): 40 to 75 s each on 16 vCPUs (AMD EPYC).", "rev-vdW-DF2 force constants of an adsorbate by finite differences in our DFT code (207 atoms): 600 s on 16 vCPUs (AMD EPYC)."]}